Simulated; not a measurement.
{"formula": "Ni2InSbO6", "space_group": "R3", "property": "magnetic ground state among collinear orders", "method": {"name": "r²SCAN+U (U = 2.4 eV on Ni)", "program": "dft", "known_error": "On oxides and halides with a U in our tests, it told rightly whether a magnet has a net moment or is an antiferromagnet in 158 of 184, missed measured ordered moments by 0.3 μB on average, and gave an order to 10 of 11 that really have none."}, "notes": ["The moments are spins alone, and a site's is that within a sphere whose radius is about 0.4 of its atom's shortest bond.", "A label such as Ni1 counts that element's sites, in the structure's order.", "The values with spin–orbit coupling rest on a further run, with no atom moved and the spins started along c. All the others leave it out.", "In our tests on oxides of divalent Mn or Ni, the gap in r²SCAN with a U was mostly too narrow, by up to 1.8 eV."], "caution": "Some of these results are doubtful; see the notes after them.", "structure": {"cell": {"a": 5.228, "c": 14.067}, "sites": [["Ni", "3a", 0, 0, 0], ["Ni", "3a", 0, 0, 0.4946], ["In", "3a", 0, 0, 0.2064], ["Sb", "3a", 0, 0, 0.6972], ["O", "9b", 0.0137, 0.7162, 0.6015], ["O", "9b", 0.0254, 0.3468, 0.7625]], "relaxed_in": "r²SCAN+U (U = 2.4 eV on Ni)", "starting_structure": "a calculated one from the Materials Project"}, "values": {"magnetic_order": "ferrimagnetic", "kind_of_order_is_decided_in_this_method": true, "net_moment_μB_per_formula_unit": 0.0, "site_moments_μB": {"Ni1": 1.68, "Ni2": -1.69}, "with_spin_orbit": {"sizes_of_spin_moments_μB": {"Ni": 1.68}}, "without_it_on_the_same_k_points": {"sizes_of_spin_moments_μB": {"Ni": 1.68}}, "list_of_orders": [{"order": "the ground state's order (spins opposed in all of the Ni1–Ni2 pairs at 3.78 Å and all at 3.87 Å)", "energy_meV_per_magnetic_atom": -19.3}, {"order": "spins opposed in none of the Ni1–Ni2 pairs at 3.78 Å and all at 3.87 Å", "energy_meV_per_magnetic_atom": -14.9}, {"order": "spins opposed in 2/3 of the Ni1–Ni2 pairs at 3.78 Å and 2/3 at 3.87 Å", "energy_meV_per_magnetic_atom": -13.0}, {"order": "spins opposed in 1/3 of the Ni1–Ni2 pairs at 3.78 Å and 2/3 at 3.87 Å", "energy_meV_per_magnetic_atom": -11.7}, {"order": "parallel spins", "energy_meV_per_magnetic_atom": 0}]}, "measured": ["The measured magnetic order is antiferromagnetic, helical, k = (0, 0.029, 0), at 1.7 K, by neutron diffraction, on a powder (Ivanov et al., arXiv:1304.0474, 2013).", "The measured ordered moment of its Ni atoms is 1.89 μB, at 1.7 K, by neutron diffraction, on a powder (Ivanov et al., arXiv:1304.0474, 2013).", "A real order can be non-collinear, or repeat over a longer distance than any of the few arrangements that are calculated.", "An ordered moment that is measured by neutrons includes the orbital part, and in an antiferromagnet is lowered by zero-point fluctuations of the spins, while a calculated one is the spin within a sphere."], "ground_state": {"method": "r²SCAN+U", "program": "dft", "energy_above_hull_meV_per_atom": 3}, "notes_on_the_results": {"notes": ["By their coarse meshes of k-points, the list's energies can be several meV off.", "Its opposed Ni moments are equal, as in an antiferromagnet, and it counts as ferrimagnetic only because no symmetry relates their sites. Spins are opposed in all of the Ni1–Ni2 pairs at 3.78 Å and in all at 3.87 Å.", "This is the lowest state found from nine collinear starts. The list's distances and energies, per Ni, are from rougher runs with fewer k-points, on the structure relaxed from parallel spins. With the two compared states relaxed and with the full k-points, this state lies 21 meV per Ni below parallel spins. The list leaves out further states, from −8.0 up."]}}